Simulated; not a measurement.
{"formula": "Ni7As", "space_group": "Fm-3m", "property": "optical response and colour of a metal", "method": {"name": "r²SCAN", "program": "dft", "known_error": "In our tests on 21 metals, its reflectance near 633 nm missed the measured one by 4 percentage points in the median, but by 19 to 28 in copper, TiN and AuAl₂, and in an earlier test by 38 in VN."}, "notes": ["The spectrum is that of independent particles, without local fields or spin–orbit coupling. The free electrons' damping isn't calculated, but taken as 0.1 eV. The transitions between bands are smeared by 0.1 eV, and their lifetimes, which would smooth peaks and dips, are left out.", "A reflectance is a flat surface's at normal incidence, and the colour is that of its mirror reflection in daylight. They and ε are means over polarisations. The film is free-standing and has that mean ε, and the sunlight is AM1.5G. The sphere is far smaller than the wavelength, and a value for a range is a mean over photon energy.", "These are the figures of the magnetic order that is given, and can change much with that order. The plasma energy and colour can be far off if the moments are false.", "The lowest plasmon is taken as the first energy at which ε₁ rises through zero with an ε₂ under 2, or under 5 if that zero is sharp. The strongest peak of energy loss can lie far higher. Over 8 eV ε₁ often grazes zero, so the plasmon can be many eV wide, and another zero could have counted. Its energy hasn't been tested against measurement.", "The remaining notes are on the crystal's structure and ground state.", "r²SCAN can give a metal moments that are too large, or that the real one lacks, and can choose the wrong order."], "values": {"unscreened_plasma_energy_of_free_electrons_eV": 4.22, "lowest_plasmon_eV": 17.12, "interband_onset_eV": null, "reflectance_percent": {"450 nm": 63, "550 nm": 64, "633 nm": 65, "650 nm": 65}, "permittivity_at_633_nm": {"ε1": -9.1, "ε2": 25}, "interband_ε2": {"0.5 eV": 100, "0.75 eV": 58, "1 eV": 51, "1.25 eV": 45, "1.5 eV": 35, "2 eV": 24, "3 eV": 11, "5 eV": 7.7}, "plasmonic_quality_−ε1/ε2_at_633_nm": 0.36, "colour_CIELAB": {"L*": 84, "a*": 0, "b*": 1, "C*": 1}, "sunlight_absorbed_by_an_opaque_piece_percent": 33, "daylight_through_a_10_nm_film_percent": 19, "absorption_of_a_small_sphere_in_water_um2_per_um3": {"400 to 700 nm": 15, "700 to 1350 nm": 3.6}, "mean_interband_ε2_from_800_to_2500_nm": 53}, "structure": {"cell": {"a": 7.033}, "sites": [["Ni", "4a", 0, 0, 0], ["Ni", "24d", 0, 0.25, 0.25], ["As", "4b", 0.5, 0.5, 0.5]], "relaxed_in": "r²SCAN", "starting_structure": "a calculated one from the Alexandria database"}, "ground_state": {"method": "r²SCAN", "program": "dft", "energy_above_hull_meV_per_atom": 42, "magnetic_order": "ferromagnetic"}, "notes_on_the_results": {"notes": ["With the transitions between bands, the lowest plasmon lies at 17.12 eV, where the mean ε₁ rises through zero and ε₂, with the free electrons' part, is 1.2.", "The mean ε₂ of the transitions between bands is already over 1 at 0.3 eV, the lowest energy that is looked at, so no onset is given. A clear window, in which it stays under 1 just above the plasmon, is looked for only where the plasmon lies under 5 eV.", "The absorption of a small sphere of it in water has no strong, clear peak between 0.5 and 5 eV, but rises to 64 μm² per μm³ by 5 eV. The sphere's plasmon needs ε₁ near −3.5 and a small ε₂."]}, "run_times": {"this_property": ["r²SCAN single point with independent-particle optics (8 atoms, 1,024 k-points, 139 bands, k·p interpolation between the k-points, spin-polarised): 2.1 min on 4 vCPUs (AMD EPYC)."]}}